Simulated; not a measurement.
{"formula": "Ca3BN3", "space_group": "P4/mmm", "property": "point defect", "of": {"defect": "Si on B's site"}, "method": {"name": "DD-RSH-CAM supercell at one k-point, with the atoms held where r²SCAN left them after a search in PBEsol, and corrected for its size", "program": "VASP 6.6.1, with our DFT code for the band gap and the permittivities, and pydefect 0.10.1 for the correction", "known_error": "Seventeen donors' levels were 0.19 eV from measured ones on average, but the six deeper than 0.1 eV were 0.4 off and the worst 1.7."}, "notes": ["Charges from +1 to −3 were calculated, in a supercell of 56 atoms whose images lie 10.0 Å apart. There, at one mean-value k-point, away from Γ, VASP relaxed 13 defect structures with PBEsol, and then, with r²SCAN, the best at each charge that the defect held. A relaxation stops, often at its first step in the second functional, once it is predicted to gain under 4 meV more in the first or 8 meV in the second, and that gain is counted. One that runs out of steps may have up to 50 meV left. The size correction (after Kumagai and Oba) uses a static permittivity of 14.7 to 16.2 by axis.", "VASP then ran DD-RSH-CAM on four of the defect's structures and on the perfect cell, with the atoms held. Those are the states that were stable in r²SCAN or might become so, and the hybrid hasn't tested any other charge. The valence-band top is the perfect cell's highest level, moved by r²SCAN's step from its k-point to the true top, and the gap of 1.8 eV is DD-RSH-CAM's by our DFT code. DD-RSH-CAM's share of exact exchange falls from 100% at short range to 20% at long range, which is the inverse of the crystal's electronic permittivity, and is half way between at 0.4 Å."], "caution": "Some of these results are doubtful; see the notes after them.", "structure": {"cell": {"a": 3.548, "c": 8.108}, "sites": [["Ca", "1a", 0, 0, 0], ["Ca", "2h", 0.5, 0.5, 0.2771], ["B", "1b", 0, 0, 0.5], ["N", "1c", 0.5, 0.5, 0], ["N", "2g", 0, 0, 0.334]], "relaxed_in": "r²SCAN", "starting_structure": "a measured one from the Crystallography Open Database"}, "values": {"stable_charges": null, "transition_levels": null}, "ground_state": {"method": "r²SCAN", "program": "our DFT code", "energy_above_hull_meV_per_atom": 0, "magnetic_order": "none"}, "notes_on_the_results": {"notes": ["Its levels in DD-RSH-CAM aren't settled, since at a charge of 0 a carrier has a wide orbital, which in so small a cell gains up to 0.4 eV too much by exchange with itself.", "Counting from the valence-band top, the study from r²SCAN's energies, in HSE06's gap of 1.3 eV, has (0/−1) shallow, about 0.049 eV from the valence-band top by a hydrogen-like model; (−1/−2) at 1.33 eV. That puts (−1/−2) 0.00 eV below HSE06's conduction-band bottom. Not all of that study's levels are settled.", "These further numbers aren't settled. By DD-RSH-CAM's own states, at 0, −1, −2 and −3, (0/−1) lies 0.47 eV above the valence-band top. The energy of so spread a hole depends on the cell. At its one k-point, the perfect crystal's highest filled level lies 0.15 eV below the valence-band top, and the hole gains up to 0.39 eV by exchange with itself.", "The remaining notes are on the crystal's structure and ground state.", "At its size, the gap in r²SCAN is typically 20 to 40% too narrow, by our tests, and can be under half the real one."]}, "run_times": {"this_property": ["Our DFT code, r²SCAN DFPT permittivity and Born charges with their ground state (7 atoms, 216 k-points, further k-points of its own for the field's response): 22 s on 4 vCPUs (AMD EPYC).", "Our DFT code, RPA@r²SCAN dielectric matrix at one q-point with its ground state (7 atoms, 9 k-points, 916 empty bands, 150 eV screening cutoff): 6 s on 16 vCPUs (AMD EPYC).", "Our DFT code, DD-RSH-CAM single point (7 atoms, 144 k-points): 13 s on 16 vCPUs (AMD EPYC 9R45).", "Our DFT code, r²SCAN single point (7 atoms, 100 k-points): 6 s on 4 vCPUs (AMD EPYC).", "Our DFT code, HSE06 single point (7 atoms, 144 k-points): 15 s on 16 vCPUs (AMD EPYC).", "Our DFT code, r²SCAN single point with band energies (7 atoms, 216 k-points, bands at 4 k-points): 6 s on 4 vCPUs (AMD EPYC).", "Our DFT code, r²SCAN DFPT Γ-point phonons, permittivity and Born charges with their ground state (7 atoms, 216 k-points, further k-points of its own for the field's response): 26 s on 16 vCPUs (AMD EPYC).", "pydefect, finite-size charge corrections, 17 runs: 2 to 3 s each on 4 vCPUs (AMD EPYC), summing to 43 s.", "Its runs, timed or not, include those on the perfect crystal, and the semilocal search for the defect's structures."]}}